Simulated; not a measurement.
{"property": "capture of carriers at a defect's level", "host": "β-Ga₂O₃", "formula": "Ga2O3", "space_group": "C2/m", "defect": "Ag on a site of Ga", "symbol": "Ag_Ga", "level": "(+1/0)", "lies_on": "site 2 of Ga's 2 kinds (6 O at a mean 2.00 Å in the crystal)", "series": ["Capture at the levels of Ag_Ga in β-Ga₂O₃", "Capture at the (+1/0) level of Ag_Ga in β-Ga₂O₃, alone and with a neighbouring defect", "Capture at the (+1/0) level of defects on a site of Ga in β-Ga₂O₃", "Capture at the (+1/0) level of Ag on a cation's site, in several hosts"], "method": "Every value is calculated by DFT, and not measured, in our plane-wave PAW DFT code. Each is under its method's name: the screened hybrid HSE06; DD-r²SCAN, which is r²SCAN with a share of 1/ε∞ = 0.265 of unscreened exact exchange; the middle-range hybrid HISS; or plain r²SCAN, whose gap is too narrow. The cell has 170 sites, on r²SCAN's lattice, with one mean-value k-point and smooth cutoffs centred on 510 eV (HSE06 and HISS) and 540 eV (DD-r²SCAN and r²SCAN). Each charge's start came from a search of many sites, shapes and spins in r²SCAN and HSE06. HSE06 relaxed those starts. To find two states that a downhill path joins, one charge's structure is then given the other charge and relaxed. Each method relaxed both states at those spins, and followed each along the line through the minima, with closed shells kept unpolarised. Lower electronic states were searched for at both minima's structures, and not at the other points. The points take a looser SCF tolerance than the default, which moved a test's energy by under 0.2 meV. Where the carrier leaves its orbital on the defect, the difference of the two curves is extended as a straight line. Levels have Kumagai and Oba's correction (Phys. Rev. B 89, 195205), and count from that method's own band edges. The ions beyond the cell are added, as a second vibration that a point charge displaces, to the relaxation energies, Huang–Rhys factors, light, barriers and cross-sections. Cross-sections follow Alkauskas, Yan and Van de Walle (Phys. Rev. B 90, 075202), on each method's anharmonic curves. All take HSE06's electron–phonon coupling with the bands within 26 meV of the edge, uncorrected for the cell's charge, and a point charge's Sommerfeld factor at HSE06's harmonic mean mass. That analysis is by our own code. There is no spin–orbit coupling, dispersion term, vibrational entropy or narrowing of the gap by vibrations.", "lab_check": {"result": "This kind missed most of the marks that were set before it was compared with measurements. Only its levels passed. The figures are HSE06's, mostly for Si, Ge and GaN, and no gate oxide or silicon nitride was checked.", "levels": "Passed in HSE06 and DD-r²SCAN, and missed in the other two. 55 of 57 were found, and missed by 0.13 eV on average (10% of the gap), and by up to 0.67. DD-r²SCAN's missed by 0.13, HISS's by 0.18 and r²SCAN's by 0.28. Differences within a host missed by 0.14 eV, which is 90% of their mean size, though those over 0.2 eV had the right sign in 93% of pairs. The only three in oxides (Ga₂O₃ and ZnO) were all about 0.4 eV too shallow (34 to 71% of their depth). HSE06's gaps of GaN and AlN are 8% too narrow, and the other hybrids' 5 to 16% too wide. Oxides' gaps may be further off.", "relaxation_energies": "Missed. 20 were too large by 0.17 eV on average (53% of the measured mean), as an offset and not a factor, and the other hybrids' were larger still. In GaN about 0.07 eV of that comes from how the measured ones are defined. Changes within a host were good to 28%, and those over 0.1 eV had the right sign in 96% of pairs. Ten phonon energies were 37% too low, largely as they leave out the ions beyond the cell.", "light": "Missed. All 16 energies were too low, by 0.45 eV on average (17%; DD-r²SCAN's missed by 12% and HISS's by 11%) and by up to 1.3 in ZnO, though changes over 0.2 eV within a host all had the right sign. Ten widths in GaN were within 11% on average, but their order was unreliable.", "cross_sections": "Missed badly. 30 of 44 got a value. The 16 that release under three times their relaxation energy were off by a median factor of 10, and by up to 10⁵. The other 14 were off by a median factor of about 6,000, and by up to 10¹⁰ or more, nearly all too low, as were all 7 at attractive centres.", "barriers": "Missed. The cross-sections' own had a value for only 11, which missed by 0.02 eV on average, or as much as their size. Of the 16 classical barriers on the curves, 8 were under 0.1 eV, and the rest were 0.12 to 2.3 eV. So a high barrier or a small cross-section here doesn't show that the real capture is slow."}, "known_error": "A random sample, of 69 levels of 25 defects, was repeated in HSE06 in a cell about twice as large, at one k-point. In gaps over 2 eV the levels moved by 0.3% of the gap on average, the relaxation energies by 1.5% of their mean and the barriers by 5% of theirs. In narrower gaps those were 1.3%, 7% and 27%, the last mostly in a few cases. Cross-sections typically moved under twofold, but at worst by over 10⁵ (in Ge). By the later, fuller set of those repeats, about one in nine distances between the minima, and one in seven Huang–Rhys factors, moved by 10% or more. Searching 26 crossings in all coordinates changed their barriers by about 20% of their mean, and lowered 5 by over 0.1 eV. In a small cell, VASP's HSE06 repeated 172 sums of the two relaxation energies to 0.3% of their mean in the wider gaps, and to 0.5% in the narrower. In one more it ended in another electronic state, and was 55% higher. A barrier that rests on an extended curve is rough. Searching 47 defects again, with three times the random moves, found a state that was over 0.1 eV lower at 5 of their 154 stable charges (3%), all in oxides.", "definitions": "Q is the mass-weighted distance along the straight line from the higher charge's minimum (x = 0) to the lower's (x = 1). A charge's relaxation energy is its energy at the other's structure above its own minimum. Its phonon energy is from the cell's curvature along Q about that minimum, and its Huang–Rhys factor counts the phonons in its relaxation. A barrier on the curves is the least classical energy at which the two states meet, with the carrier at its band's edge. Tunnelling or a crossing off the line can make a real activation energy far lower, and a repulsive centre's field adds to it. Marcus's is (released − λ)²/4λ, for the mean relaxation energy λ, where the two are within twofold. A capture is inverted if it releases more than the final charge's relaxation energy. Light's energies are vertical ones, between the level and that band's edge. They're given where they lie in the gap and both charges keep the carrier on the defect, and don't show that it glows. A width is at half height, for a Gaussian. It takes one vibration along the line for all those in the cell, and so is narrower than they would give wherever soft and stiff ones both take part. A cross-section is for direct capture by many phonons alone, into one final structure, and is the coefficient over √(3kT/m), with the density-of-states mass. It leaves out capture through excited or hydrogen-like states, other vibrations, Auger capture and light, so a real one can be far larger. The carrier is taken to be in its band, though many oxides trap holes by themselves. A host's atom between the sites, with an empty site beside it, has sometimes just swung aside by about 1 Å, with its bonds whole. A small v is a vacancy.", "notes_with_values_in_HSE06_unless_they_name_another_method": ["In this host HSE06 traps a hole with no defect, about 0.24 eV from its band's edge. So a defect binds one only by as much as its level is deeper than that."], "band_gap_eV": {"HSE06": 4.21, "DD-r²SCAN": 5.54, "HISS": 5.39, "r²SCAN": 3.02}, "level_above_valence_band_eV": {"HSE06": 1.05, "DD-r²SCAN": 1.46, "HISS": 1.36, "r²SCAN": 0.49}, "distance_between_the_minima_u½Å": {"HSE06": 1.81, "DD-r²SCAN": 1.9, "HISS": 1.98, "r²SCAN": 1.63}, "longest_move_of_an_atom_Å": {"HSE06": 0.14, "DD-r²SCAN": 0.14, "HISS": 0.15, "r²SCAN": 0.13}, "part_of_each_relaxation_energy_from_ions_beyond_the_cell_eV": 0.3, "states": [{"charge": 1, "net_spin_μB": 1, "structure_in_HSE06": "One Ag lies on a 6-fold site of Ga, with 6 O at 1.98 to 2.22 Å.", "relaxation_energy_eV": {"HSE06": 0.9, "DD-r²SCAN": 0.94, "HISS": 1.01, "r²SCAN": 0.7}, "phonon_energy_meV": {"HSE06": 43, "DD-r²SCAN": 43, "HISS": 43, "r²SCAN": 40}, "Huang_Rhys_factor": {"HSE06": 18.0, "DD-r²SCAN": 19.0, "HISS": 20.0, "r²SCAN": 14.0}}, {"charge": 0, "net_spin_μB": 2, "structure_in_HSE06": "One Ag lies on a 6-fold site of Ga, with 6 O at 2.08 to 2.18 Å.", "relaxation_energy_eV": {"HSE06": 1.04, "DD-r²SCAN": 1.11, "HISS": 1.19, "r²SCAN": 0.87}, "phonon_energy_meV": {"HSE06": 42, "DD-r²SCAN": 42, "HISS": 42, "r²SCAN": 41}, "Huang_Rhys_factor": {"HSE06": 22.0, "DD-r²SCAN": 23.0, "HISS": 25.0, "r²SCAN": 18.0}}], "electron_capture": {"reaction": "Ag_Ga(+1) + e⁻ → Ag_Ga(0)", "centre": "attractive", "energy_released_eV": {"HSE06": 3.16, "DD-r²SCAN": 4.08, "HISS": 4.03, "r²SCAN": 2.53}, "Marcus's_barrier_eV": {"HSE06": 1.23, "DD-r²SCAN": 2.27, "HISS": 1.94, "r²SCAN": 0.97}, "emitted_light_eV": {"HSE06": 2.12, "DD-r²SCAN": 2.97, "HISS": 2.84, "r²SCAN": 1.66}, "its_width_at_0_K_eV": {"HSE06": 0.58, "DD-r²SCAN": 0.59, "HISS": 0.61, "r²SCAN": 0.53}, "absorbed_light_that_frees_the_carrier_eV": {"HSE06": 4.06, "DD-r²SCAN": 5.02, "HISS": 5.04}, "doubts_on_the_cross_section": "In HSE06 the capture releases over three times its relaxation energy, where one vibration gives far too little, and other routes usually take over. With the coupling at Ag_Ga(+1) instead, HSE06 gives 1.3e-24 cm². An attractive centre often captures much faster through its hydrogen-like states.", "direct_multiphonon_cross_section_at_300_K_cm²": {"HSE06": 5.5e-23, "DD-r²SCAN": "under 1e-24", "HISS": "under 1e-24", "r²SCAN": 9.5e-21}, "in_HSE06": {"coupling_eV_per_u½Å": 0.019, "coupling_taken_at": "Ag_Ga(0)", "Sommerfeld_factor_at_300_K": 7.7, "coefficient_at_300_K_cm³_per_s": 1.2e-15, "cross_section_cm²": {"150 K": 7.2e-24, "450 K": 7.2e-22}, "its_activation_energy_near_300_K_eV": 0.14}}, "hole_capture": {"reaction": "Ag_Ga(0) + h⁺ → Ag_Ga(+1)", "centre": "neutral", "energy_released_eV": {"HSE06": 1.05, "DD-r²SCAN": 1.46, "HISS": 1.36, "r²SCAN": 0.49}, "barrier_rests_on_an_extended_curve_in": "HSE06, DD-r²SCAN and HISS", "barrier_on_the_curves_eV": {"HSE06": 0.01, "HISS": 0.04, "r²SCAN": 0.02}, "Marcus's_barrier_eV": {"HSE06": 0.0, "DD-r²SCAN": 0.05, "HISS": 0.02, "r²SCAN": 0.03}, "emitted_light_eV": {"HSE06": 0.15, "DD-r²SCAN": 0.52, "HISS": 0.35}, "absorbed_light_that_frees_the_carrier_eV": {"HSE06": 2.09, "DD-r²SCAN": 2.57, "HISS": 2.55, "r²SCAN": 1.36}, "direct_multiphonon_cross_section_at_300_K_cm²": {"HSE06": 6.1e-15, "DD-r²SCAN": 9.2e-16, "HISS": 3.3e-15, "r²SCAN": 3.3e-15}, "its_range_among_the_hybrids_in_decades": 0.8, "in_HSE06": {"coupling_eV_per_u½Å": 0.021, "coupling_taken_at": "Ag_Ga(+1)", "Sommerfeld_factor_at_300_K": 1.0, "coefficient_at_300_K_cm³_per_s": 3.7e-08, "cross_section_cm²": {"150 K": 8.6e-15, "450 K": 4.8e-15}, "its_activation_energy_near_300_K_eV": -0.01}}, "agreement_between_methods": {"the_level_lies": {"in the gap's lower half": "HSE06, DD-r²SCAN, HISS and r²SCAN"}, "the_lower_barrier_on_the_curves_is": {"the hole's": "HSE06, DD-r²SCAN, HISS and r²SCAN"}, "the_electron's_capture_is": {"inverted": "HSE06, DD-r²SCAN, HISS and r²SCAN"}, "the_hole's_capture_is": {"inverted": "HSE06, DD-r²SCAN and HISS", "not inverted": "r²SCAN"}, "range_of_λ_among_the_hybrids_as_percent_of_its_mean": 13}, "atoms_in_HSE06": {"orbital_that_takes_the_carrier": "By Löwdin's projections at x = 0.5 and one k-point, which can make like atoms differ, it has 33% on Ag1 (mostly d), 17% on O2 (mostly p), 14% on O3 (mostly p), 14% on O1 (mostly p) and 11% on O4 (mostly p), and 1% on the half of the atoms that is furthest from the defect.", "bonds_and_near_distances_that_change_most_Å_from_+1_to_0": ["O4–Ag1 2.041 → 2.179", "O2–Ag1 1.983 → 2.118", "O3–Ag1 1.998 → 2.111", "O2–Ga2 2.184 → 2.075", "O1–Ag1 1.978 → 2.076", "Ga1–O4 2.125 → 2.052"], "columns": "atom | place at x = 0, in Å from the defect's middle | move to x = 1, in Å | moments at x = 0 and 1, in μB | Bader charges likewise", "nearest_atoms": ["Ag1 | 0.00 0.00 0.00 | 0.00 -0.01 -0.02 | 0.30 0.84 | 1.47 1.32", "O1 | -1.93 0.00 -0.44 | -0.10 -0.01 -0.01 | 0.01 0.13 | -1.17 -1.25", "O2 | 1.89 -0.01 0.60 | 0.10 0.00 0.09 | 0.03 0.18 | -1.13 -1.23", "O3 | 0.35 -1.56 -1.20 | 0.07 -0.11 -0.07 | 0.05 0.22 | -1.11 -1.20", "O4 | -0.16 1.53 1.34 | 0.02 0.10 0.07 | 0.04 0.14 | -1.17 -1.25", "O5 | 0.44 1.67 -1.29 | -0.02 -0.03 0.02 | 0.33 0.22 | -1.12 -1.20", "O6 | -0.14 -1.67 1.45 | 0.00 0.02 -0.04 | 0.16 0.14 | -1.25 -1.25", "Ga1 | 0.01 3.11 -0.06 | -0.01 -0.04 0.02 | 0.00 0.00 | 2.05 2.05", "Ga2 | 1.74 -1.59 2.10 | 0.02 0.04 -0.04 | 0.00 0.00 | 2.05 2.05"]}, "curves_in_HSE06": {"columns": "x | Q in u½Å | the cell's energy in eV above its own minimum, of Ag_Ga(+1) | of Ag_Ga(0). Brackets mark a point that the curve leaves out, as one charge's electrons are changing their state there or before it, and a dash one that wasn't obtained.", "points": ["-1.68 | -3.05 | 2.629 | (6.148)", "-1.28 | -2.31 | 1.425 | 4.420", "-0.87 | -1.58 | 0.623 | 2.857", "-0.45 | -0.82 | 0.158 | 1.646", "0.00 | 0.00 | 0.000 | 0.745", "0.25 | 0.45 | 0.044 | 0.409", "0.50 | 0.91 | 0.168 | 0.177", "0.75 | 1.36 | 0.361 | 0.043", "1.00 | 1.81 | 0.600 | 0.000", "1.45 | 2.62 | (1.004) | 0.130", "1.97 | 3.56 | – | 0.583", "2.52 | 4.57 | – | 1.380", "3.14 | 5.68 | – | 2.571"]}, "host_crystal": {"primitive_cell_Å": ["0.0000 3.0398 0.0000", "-1.3888 0.0000 5.6410", "6.1283 -1.5199 0.0022"], "supercell_matrix": [[-2, -2, -1], [-4, 1, 0], [1, -1, -2]], "nearest_image_Å": 12.6, "means_over_directions_in_r²SCAN": {"optical_permittivity": 3.78, "static_permittivity": 11.0, "mean_longitudinal_optical_phonon_meV": 80}, "masses_of_one_band_and_valley_in_HSE06": {"electron": {"density_of_states": 0.27, "harmonic_mean": 0.27}, "hole": {"density_of_states": 3.7, "harmonic_mean": 3.6}}}, "run_times": ["HSE06 relaxation and search for lower electronic states in our DFT code, 3 runs (170 atoms): 24 to 44 s each on one H100.", "HSE06 in our DFT code: both charges' relaxations, the points of both curves, and the searches for lower electronic states (170 atoms): 229 s on one H100.", "HSE06 relaxation of the perfect supercell, and band edges in the primitive cell, in our DFT code (170 atoms): 19 s on one H200.", "HSE06 electron–phonon couplings with the band edges in our DFT code (170 atoms): 212 s on one H100.", "DD-r²SCAN in our DFT code: both charges' relaxations, the points of both curves, and the searches for lower electronic states (170 atoms): 338 s on one H100.", "DD-r²SCAN relaxation of the perfect supercell, and band edges in the primitive cell, in our DFT code (170 atoms): 17 s on one H200.", "HISS in our DFT code: both charges' relaxations, the points of both curves, and the searches for lower electronic states (170 atoms): 325 s on one H100.", "HISS relaxation of the perfect supercell, and band edges in the primitive cell, in our DFT code (170 atoms): 51 s on one H200.", "r²SCAN in our DFT code: both charges' relaxations, the points of both curves, and the searches for lower electronic states (170 atoms): 942 s on 32 vCPUs (AMD EPYC).", "r²SCAN relaxation of the perfect supercell, and band edges in the primitive cell, in our DFT code (170 atoms): 20 s on 32 vCPUs (AMD EPYC)."]}